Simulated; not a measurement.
{"title": "HF turning OH into H₂O, on bare β-Ga₂O₃(010) (after 1 HF)", "sort": "an anion's removal by an acid", "process": "chemical etching, by neutral molecules or atoms in a vacuum, with no ions, light or solvent", "equation": "*Ga + *OH + HF(g) → *Ga–F + H₂O(g)", "notation": "A star marks an atom that is bound to the rest of the solid, a dot a dangling bond, and (g) one molecule or atom in the gas. A cation is written with every halogen that touches it, shared ones included, and without its other anions, so that isn't its valence.", "surface": "bare β-Ga₂O₃(010). The surface had already been through *Ga + *O + HF(g) → *Ga–F + *O–H. Each earlier step gave the lowest such product that a search found, whatever its barrier.", "molecules": ["HF, hydrogen fluoride"], "series": [{"series": "A molecule parts over two of the surface's atoms (the etchant: HF; the proton's relay: none; the earlier steps: 1 × HF on one anion; the atoms to which its halves are drawn: a cation and OH)", "what_changes": "the surface and its site", "here": "bare β-Ga₂O₃(010); Ga and OH"}, {"series": "A molecule parts over two of the surface's atoms (the etchant: HX; the proton's relay: none; the surface: bare β-Ga₂O₃(010); the earlier steps: 1 × HX on one O; the atoms to which its halves are drawn: Ga and OH)", "what_changes": "the halogen X", "here": "F"}], "method": {"slab": "The slab was cut from the bulk crystal, with 6 planes, of which the lowest 2 are held. Its back is bare and relaxed. For this record DFT relaxed all but the 40 held atoms of the slab's 122 (Ga₄₈HO₇₂F), in a periodic cell of 11.59 by 12.21 Å at 104° (1.37 nm²) that is 25 Å high. The cell's sides and the held atoms' places were set beforehand, with our DFT code, another plane-wave PAW code.", "dft": "Plane-wave PAW DFT in VASP 6.6.1, with a cutoff of 500 eV, the Γ point alone, Gaussian smearing of 0.01 eV and a dipole correction. Each gas is one molecule in a box, at the same cutoff. The PAW datasets are VASP's F_GW_new, Ga_d, H_GW and O_GW_new, whose projectors are applied in real space on slabs. Structures were converged on r²SCAN+rVV10's own forces, to 0.03 eV/Å unless a doubt says otherwise, by our optimiser, in which a learned potential only chooses the next point. Each energy is then a single point from a fresh start, with its total moment held at a whole number. Where a closed shell on a slab had orbitals that polarise easily, or a narrow gap, a start with opposed moments was tried too, and a triplet if that won, if the gap was narrow or, in r²SCAN+rVV10, if one atom had filled and empty levels close together. A molecule with a small gap was tried at other total moments. Other methods began from r²SCAN+rVV10's moments, and on a slab kept an open shell's total. The lowest state is given, and that search can miss a lower one. The values in HSE06-D3(BJ), rev-vdW-DF2 and RPBE are such single points on r²SCAN+rVV10's structures, and not those methods' own minima or saddles. RPBE has no dispersion term, so can put a state that dispersion binds, as it does a large adsorbed molecule, far too high. Short launches in RPBE start each run, seed its spins, and print the charges of r²SCAN+rVV10's orbitals, which they then hold still. Their energies and forces, of which VASP can warn, aren't used. HSE06's exact exchange is on VASP's coarser grid (PRECFOCK = Fast), which by an estimate puts about 1% of such cases off by 0.02 to 0.05 eV, or over 10% of a small value.", "search": "Paths were searched with the potential PET-MAD (PET-MAD-S 1.6, learned from r²SCAN without spin), with D3(BJ) added. From 2 choices of reacting atoms it relaxed 100 poses with the bonds half made, tried to climb from 6 of them to saddles, and drove the bonds from 10 other starts, and found 14 paths, repeats included. 3 of the lowest paths were then tried in DFT. The record gives one that runs downhill from the gas if there is one, and otherwise the lowest, preferring those without side reactions. Each saddle has a negative curvature in DFT, and was followed down on both sides. A lower path, or another reaction altogether, may exist. Any barrier between the gas and the path's start wasn't searched for in DFT. Beside those counts, a second search from 25 new starts, with another learned potential, offered DFT two further paths. The lowest product was also sought by a second search, from new starts.", "zero_point_terms": "They are harmonic, from the vibrations of 12 atoms at and around the reacting bonds, with all the others held. DFT's are from central differences of 0.03 Å, which soften the turning of an X–H, so that a free H₂'s or HF's reads up to about 200i cm⁻¹. "}, "known_errors": ["This sort of step hasn't been checked against measurements. Where 17 saddles from the same search were set against experiments, mostly for small molecules on silicon and metals, r²SCAN+rVV10's energy from the gas was off by 0.38 eV on average (70% of their mean size), and too low in 16. These checks, and any counts of repeated searches, are from calculations in our DFT code, another code. The quickest 26 of 28 steps that were searched afresh in both codes had the same sort of outcome, though in one a search found only a part of the path. Their r²SCAN+rVV10 barriers and other energies differed by a mean 0.018 eV (under 2%), and by at most 0.05 eV but for two reaction energies (0.13 and 0.28 eV), whose searches probably found different products. The other 2 weren't compared.", "In a random 44 steps with a whole barrier, a harder search from another seed moved that by a mean 0.04 eV (3%), and lowered no highest saddle by over 0.05 eV, but in two it found only a barrier 0.3 or 0.5 eV (5 or 48%) higher. Of eight with a partial or stray path, it lowered one by 1.05 eV (75% of those barriers' mean). Of 11 with no barrier, it gave a saddle in one. ", "Energies are electronic ones, extrapolated to no smearing, with no zero-point, thermal or entropy terms and no spin–orbit coupling. They hold for this slab and coverage, and the slab's size wasn't varied for this case.", "A surface that earlier steps prepared may not be in its lowest form. "], "reacting_bonds": {"mechanism_searched": "The molecule's F goes to Ga. Its H goes to OH, which leaves as H₂O.", "site_and_mechanism": "over two bonded atoms", "bonds_to_form": ["Ga101–F123", "O113–H124"], "bonds_to_break": ["F123–H124"], "bonds_free_to_break_or_stay": ["O113–Ga101", "O113–Ga103"]}, "outcome": "One saddle was found on the path. The step's largest rise is from the path's end to the products apart. Once what leaves is taken away, F123 moves by 1.3 Å and bonds to Ga103. No path with both motions was calculated, and one may rise higher.", "values": [{"quantity": "barrier", "definition": "The energy of the saddle less that of the path's start.", "eV": {"r²SCAN+rVV10": 0.02, "HSE06-D3(BJ)": 0.04, "rev-vdW-DF2": 0.03, "RPBE": 0.08}, "agreement": "The slab's 3 methods with dispersion span 0.02 eV.", "zero_point_term_to_add_eV": {"r²SCAN+rVV10": -0.02}}, {"quantity": "saddle's energy from the gas", "definition": "The energy of the saddle less that of the reactants apart. It's negative where the saddle lies below the gas's level.", "eV": {"r²SCAN+rVV10": -0.41, "HSE06-D3(BJ)": -0.23, "rev-vdW-DF2": -0.28, "RPBE": 0.1}, "agreement": "The slab's 3 methods with dispersion agree on the sign, and span 0.18 eV, or 44% of r²SCAN+rVV10's value. RPBE, without dispersion, has the opposite sign to r²SCAN+rVV10.", "zero_point_term_to_add_eV": {"r²SCAN+rVV10": 0.06}}, {"quantity": "reverse barrier", "definition": "The energy of the saddle less that of the path's end.", "eV": {"r²SCAN+rVV10": 0.95, "HSE06-D3(BJ)": 0.98, "rev-vdW-DF2": 0.86, "RPBE": 0.75}, "agreement": "The slab's 3 methods with dispersion span 0.12 eV, or 13% of r²SCAN+rVV10's value.", "zero_point_term_to_add_eV": {"r²SCAN+rVV10": -0.06}}, {"quantity": "largest rise", "definition": "Each method's own largest rise from one state to a later one, between the reactants and the products, among the states that it calculated. In r²SCAN+rVV10 it's from the path's end to the products apart.", "eV": {"r²SCAN+rVV10": 1.76, "HSE06-D3(BJ)": 1.67, "rev-vdW-DF2": 1.56, "RPBE": 0.97}, "agreement": "The slab's 3 methods with dispersion span 0.20 eV, or 11% of r²SCAN+rVV10's value.", "zero_point_term_to_add_eV": {"r²SCAN+rVV10": -0.13}}, {"quantity": "adsorption energy", "definition": "The energy of the path's start less that of the reactants apart. It's negative where the gas binds, before it reacts. Only places near the reacting sites were searched.", "eV": {"r²SCAN+rVV10": -0.43, "HSE06-D3(BJ)": -0.27, "rev-vdW-DF2": -0.31, "RPBE": 0.02}, "agreement": "The slab's 3 methods with dispersion agree on the sign, and span 0.16 eV, or 37% of r²SCAN+rVV10's value.", "zero_point_term_to_add_eV": {"r²SCAN+rVV10": 0.08}}, {"quantity": "reaction energy", "definition": "The energy of the products apart less that of the reactants apart. It's negative where the step releases energy. The surface after was relaxed from this path's end, and may not be in its lowest form.", "eV": {"r²SCAN+rVV10": 0.4, "HSE06-D3(BJ)": 0.47, "rev-vdW-DF2": 0.42, "RPBE": 0.32}, "agreement": "The slab's 3 methods with dispersion agree on the sign, and span 0.07 eV, or 17% of r²SCAN+rVV10's value. RPBE, without dispersion, has the same sign as r²SCAN+rVV10.", "zero_point_term_to_add_eV": {"r²SCAN+rVV10": -0.02}}, {"quantity": "reaction energy before anything leaves", "definition": "The energy of the path's end less that of the reactants apart.", "eV": {"r²SCAN+rVV10": -1.36, "HSE06-D3(BJ)": -1.21, "rev-vdW-DF2": -1.14, "RPBE": -0.64}, "agreement": "The slab's 3 methods with dispersion agree on the sign, and span 0.22 eV, or 16% of r²SCAN+rVV10's value. RPBE, without dispersion, has the same sign as r²SCAN+rVV10.", "zero_point_term_to_add_eV": {"r²SCAN+rVV10": 0.11}}, {"quantity": "desorption energy of what leaves", "definition": "The energy of the products apart less that of the path's end. It includes the surface's relaxation afterwards, and no barrier to it was searched for.", "eV": {"r²SCAN+rVV10": 1.76, "HSE06-D3(BJ)": 1.67, "rev-vdW-DF2": 1.56, "RPBE": 0.97}, "agreement": "The slab's 3 methods with dispersion agree on the sign, and span 0.20 eV, or 11% of r²SCAN+rVV10's value. RPBE, without dispersion, has the same sign as r²SCAN+rVV10.", "zero_point_term_to_add_eV": {"r²SCAN+rVV10": -0.13}}], "rate_constants": {"about": "log₁₀ of rates in s⁻¹ over one saddle at one site, by harmonic transition-state theory. Each takes its method's energies, and r²SCAN+rVV10's quantum vibrations of the atoms that the zero-point terms cover, with those under 50 cm⁻¹ raised to that. The spread is that of the methods with dispersion. It isn't the whole error, since tunnelling, other paths, anharmonic motion and the other atoms' entropy are left out. None is given where a barrier is too low for the theory, or from a molecule that the method binds by under 3kT. They haven't been checked against measurements, and aren't rates of growth or etching.", "tables": [{"of": "From the gas over the saddle. It's for a free site and an ideal gas at 1 Torr, and holds while adsorbed molecules mostly desorb again. None is given where they would mostly fill the site. The products lie above this saddle, so the whole step can be far slower.", "rates": [{"celsius": 250, "log10_per_second": {"r²SCAN+rVV10": null, "HSE06-D3(BJ)": 4.4, "rev-vdW-DF2": 4.9, "RPBE": 1.2}}, {"celsius": 600, "log10_per_second": {"r²SCAN+rVV10": 4.7, "HSE06-D3(BJ)": 3.7, "rev-vdW-DF2": 3.9, "RPBE": 1.7}, "spread_in_decades": 1.0}]}, {"of": "Backwards from the path's end over the saddle. The molecule can desorb instead, so this doesn't rank gases by how readily they react.", "rates": [{"celsius": 25, "log10_per_second": {"r²SCAN+rVV10": -2.4, "HSE06-D3(BJ)": -2.9, "rev-vdW-DF2": -0.9, "RPBE": 1.0}, "spread_in_decades": 2.0}, {"celsius": 250, "log10_per_second": {"r²SCAN+rVV10": 4.2, "HSE06-D3(BJ)": 3.9, "rev-vdW-DF2": 5.0, "RPBE": 6.1}, "spread_in_decades": 1.1}, {"celsius": 600, "log10_per_second": {"r²SCAN+rVV10": 7.8, "HSE06-D3(BJ)": 7.6, "rev-vdW-DF2": 8.3, "RPBE": 8.9}, "spread_in_decades": 0.7}]}]}, "notes": ["A separate search over sites and conformers found no product of this equation alone that lies more than 0.05 eV below this path's.", "In the potential, 8 of the 14 paths that were found reached the product with no saddle."], "states": {"about": "All of these are r²SCAN+rVV10's, unless a key names another method. An atom's number is its place in the cell, and a bonded neighbour is any atom within about 1.3 times the sum of the covalent radii, which at a saddle can be a mere contact. Energies count from the surface before the step, with any arriving gas far away. An imaginary wavenumber is from DFT's curvature along a direction that the optimiser's model gave, so its size is roughly a lower limit. Stiff vibrations are the harmonic ones above 1300 cm⁻¹, of the atoms around the reacting bonds alone. A slab's gap and edges are those of the whole thin slab at its k-points, surface states and underside included, so they aren't the material's own. Where a molecule has no bound empty level, its LUMO is a state of its box. The dipole is the whole cell's, and is positive where its positive end is on top. Bader's charges are from VASP's smooth valence density, in basins that critic2 found, and in tests lay up to 0.23 e from those of our DFT code (about 6% of Si's, and 10% of H's). ", "in_order": [{"state": "the surface before the step", "is": "a minimum", "lengths_Å": {"O113–Ga101": 1.92, "O113–Ga103": 1.95}, "stiff_vibrations_per_cm": [3493], "bonded_neighbours_Å": {"Ga101": "O110 1.77, O99 1.86, O113 1.92, O111 1.96", "Ga103": "O112 1.79, O115 1.86, O97 1.88, O113 1.95"}, "bader_charges_e": {"Ga101": 1.89, "Ga103": 1.91, "O113": -1.29}, "gap_eV": {"r²SCAN+rVV10": 1.86, "HSE06-D3(BJ)": 3.04}, "band_edges_from_the_vacuum_eV": {"r²SCAN+rVV10": {"highest_filled": -6.53, "lowest_empty": -4.67}, "HSE06-D3(BJ)": {"highest_filled": -7.33, "lowest_empty": -4.3}}, "dipole_e_Å": -0.11}, {"state": "the arriving gas", "is": "a molecule of HF", "lengths_Å": {"F123–H124": 0.92}, "stiff_vibrations_per_cm": [4055], "bonded_neighbours_Å": {"F123": "H124 0.92", "H124": "F123 0.92"}, "bader_charges_e": {"F123": -0.77, "H124": 0.77}, "homo_lumo_gap_eV": {"r²SCAN+rVV10": 9.72, "HSE06-D3(BJ)": 10.73}}, {"state": "the path's start", "is": "a minimum", "energy_eV": -0.43, "lengths_Å": {"Ga101–F123": 2.23, "O113–H124": 1.71, "F123–H124": 0.96, "O113–Ga101": 2.05, "O113–Ga103": 1.96}, "stiff_vibrations_per_cm": [3370, 3437], "bonded_neighbours_Å": {"Ga101": "O110 1.77, O99 1.89, O111 1.95, O113 2.05, F123 2.23", "Ga103": "O112 1.79, O115 1.86, O97 1.88, O113 1.96", "F123": "H124 0.96, Ga101 2.23", "H124": "F123 0.96"}, "bader_charges_e": {"Ga101": 1.92, "Ga103": 1.91, "O113": -1.32, "F123": -0.81, "H124": 0.8, "sum over the atoms from the gas": 0.0}, "gap_eV": {"r²SCAN+rVV10": 1.9, "HSE06-D3(BJ)": 3.09}, "dipole_e_Å": -0.11}, {"state": "the saddle", "is": "a saddle", "energy_eV": -0.41, "lengths_Å": {"Ga101–F123": 2.08, "O113–H124": 1.44, "F123–H124": 1.01, "O113–Ga101": 2.24, "O113–Ga103": 1.93}, "angles_deg": {"H124–F123–Ga101": 83, "O113–Ga101–F123": 65, "F123–H124–O113": 143, "Ga101–O113–H124": 69, "Ga103–O113–H124": 132}, "stiff_vibrations_per_cm": [2507, 3465], "bonded_neighbours_Å": {"Ga101": "O110 1.77, O99 1.89, O111 1.94, O113 2.24, F123 2.08", "Ga103": "O112 1.79, O115 1.86, O97 1.88, O113 1.93", "F123": "H124 1.01, Ga101 2.08", "H124": "F123 1.01"}, "bader_charges_e": {"Ga101": 1.93, "Ga103": 1.91, "O113": -1.32, "F123": -0.77, "H124": 0.75}, "gap_eV": {"r²SCAN+rVV10": 1.91, "HSE06-D3(BJ)": 3.09}, "dipole_e_Å": -0.19}, {"state": "the path's end", "is": "a minimum", "energy_eV": -1.36, "lengths_Å": {"Ga101–F123": 1.8, "O113–H124": 1.01, "F123–H124": 1.49, "O113–Ga101": 3.66, "O113–Ga103": 1.91}, "stiff_vibrations_per_cm": [1565, 2963, 3015], "bonded_neighbours_Å": {"Ga101": "O110 1.76, O99 1.90, O111 1.95, F123 1.80", "Ga103": "O112 1.77, O115 1.85, O97 1.89, O113 1.91", "F123": "Ga101 1.80", "H124": "O113 1.01"}, "bader_charges_e": {"Ga101": 1.93, "Ga103": 1.9, "O113": -1.34, "F123": -0.74, "H124": 0.73}, "gap_eV": {"r²SCAN+rVV10": 1.91, "HSE06-D3(BJ)": 3.09}, "dipole_e_Å": -0.39, "other_bonds_since_the_reactants": "O90–Ga104 formed"}, {"state": "the surface after the step", "is": "a minimum", "lengths_Å": {"Ga101–F123": 1.92}, "bonded_neighbours_Å": {"Ga101": "O110 1.76, O99 1.85, O111 1.95, F123 1.92", "Ga103": "O112 1.79, O115 1.84, O97 1.87, F123 1.98", "F123": "Ga101 1.92, Ga103 1.98"}, "bader_charges_e": {"Ga101": 1.92, "Ga103": 1.93, "F123": -0.73}, "gap_eV": {"r²SCAN+rVV10": 1.88, "HSE06-D3(BJ)": 3.06}, "band_edges_from_the_vacuum_eV": {"r²SCAN+rVV10": {"highest_filled": -6.71, "lowest_empty": -4.83}, "HSE06-D3(BJ)": {"highest_filled": -7.5, "lowest_empty": -4.44}}, "dipole_e_Å": -0.24, "other_bonds_since_the_reactants": "Ga103–F123 formed"}, {"state": "the leaving gas", "is": "a molecule of H₂O", "lengths_Å": {"O113–H124": 0.96}, "stiff_vibrations_per_cm": [1634, 3782, 3885], "bonded_neighbours_Å": {"O113": "H124 0.96, H122 0.96", "H124": "O113 0.96"}, "bader_charges_e": {"O113": -1.25, "H124": 0.63}, "homo_lumo_gap_eV": {"r²SCAN+rVV10": 7.19, "HSE06-D3(BJ)": 7.96}}]}, "structures": {"about": "Positions in Å of the reacting groups and the atoms that hold them, with the vacuum along +z. The minima and saddles are r²SCAN+rVV10's. The slab is periodic in its plane, so two bonded atoms may be printed a cell apart."}, "run_times": ["search for the lowest product with the learned potential PET-MAD and D3(BJ), 2 runs (122 to 124 atoms): 319 to 345 s each on 16 vCPUs (AMD EPYC).", "r²SCAN+rVV10 relaxation in VASP, with the learned potential PET-MAD choosing the steps, 12 runs (120 to 124 atoms): 794 to 4,012 s each on 32 vCPUs (AMD EPYC, Intel Xeon).", "r²SCAN+rVV10 single point in VASP, after a rough start in RPBE, 15 runs (120 to 124 atoms): 460 to 873 s each on 32 vCPUs (AMD EPYC, Intel Xeon).", "r²SCAN+rVV10 relaxation of a molecule in VASP, with the learned potential PET-MAD choosing the steps, 2 runs (2 to 3 atoms): 95 to 112 s each on 8 vCPUs (AMD EPYC).", "r²SCAN+rVV10 single point of a molecule in VASP, after a rough start in RPBE, 2 runs (2 to 3 atoms): 94 to 107 s each on 8 vCPUs (AMD EPYC, Intel Xeon).", "relaxations with the learned potential PET-MAD and D3(BJ), 2 runs (121 to 122 atoms): 121 to 257 s each on 8 vCPUs (AMD EPYC).", "search for the step's paths with the learned potential PET-MAD and D3(BJ) (124 atoms): 1,320 s on 16 vCPUs (AMD EPYC).", "starts for a second search with the learned potential PET-MAD and D3(BJ) (124 atoms): 523 s on 8 vCPUs (AMD EPYC).", "searches for saddles and their ends with a learned potential, and not DFT (124 atoms): 13 s on one shared H100.", "single points on a second search's paths with the learned potential PET-MAD and D3(BJ) (124 atoms): 187 s on 4 vCPUs (Intel Xeon).", "r²SCAN+rVV10 search for saddles and their ends in VASP, with the learned potential PET-MAD choosing the steps (124 atoms): 12,202 s on 32 vCPUs (AMD EPYC).", "first guesses at the step's saddles with the learned potential PET-MAD and D3(BJ) (124 atoms): 252 s on 16 vCPUs (Intel Xeon).", "relaxations with a learned potential, and not DFT (121 atoms): 21 s on one shared H100.", "checks of the proposed structures with the learned potential PET-MAD and D3(BJ) (124 atoms): 58 s on 8 vCPUs (AMD EPYC).", "rev-vdW-DF2 single point of a molecule in VASP, after a rough start in RPBE, 2 runs (2 to 3 atoms): 29 to 34 s each on 8 vCPUs (AMD EPYC).", "RPBE single point of a molecule in VASP, after a rough start in RPBE, 2 runs (2 to 3 atoms): 16 to 20 s each on 8 vCPUs (AMD EPYC).", "HSE06-D3(BJ) single point of a molecule in VASP, after a rough start in RPBE, 2 runs (2 to 3 atoms): 27 to 30 s each on 8 vCPUs (AMD EPYC).", "rev-vdW-DF2 single point in VASP, after a rough start in RPBE, 5 runs (121 to 124 atoms): 549 to 1,111 s each on 16 vCPUs (AMD EPYC, Intel Xeon).", "RPBE single point in VASP, after a rough start in RPBE, 5 runs (121 to 124 atoms): 359 to 1,002 s each on 16 vCPUs (AMD EPYC, Intel Xeon).", "HSE06-D3(BJ) single point in VASP, after a rough start in RPBE, 5 runs (121 to 124 atoms): 1,076 to 1,938 s each on 32 vCPUs (AMD EPYC, Intel Xeon).", "r²SCAN+rVV10 force constants by finite differences in VASP, 5 runs (121 to 124 atoms): 16,740 to 28,068 s each on 32 vCPUs (AMD EPYC, Intel Xeon).", "r²SCAN+rVV10 force constants by finite differences in VASP, 2 runs (2 to 3 atoms): 263 to 588 s each on 8 vCPUs (AMD EPYC, Intel Xeon)."]}